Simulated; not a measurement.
{"film": "amorphous Ga–Zn oxide (Ga:Zn = 1:5)", "defect": "one added F", "series": "Added F atoms in amorphous Ga–Zn oxide (Ga:Zn = 1:5), from site to site", "method": "Plane-wave PAW DFT in our DFT code, at the one k-point (¼, ¼, ¼) and at the film's own fixed lattice. r²SCAN found the structures, with the middle of a smooth cutoff at 330 eV in the searches and then at 540 eV. HSE06, DD-PBE0 and HISS are single points at those structures, at 510 eV. DD-PBE0 has 1/ε∞ = 0.288 of exact exchange, by the film's calculated ε∞, and HISS is a double range-separated hybrid. An even number of electrons was relaxed without spin, and then tested for a lower magnetic state in r²SCAN, but not in the hybrids. \"HSE06, relaxed\" is no single point, but has each structure converged again in HSE06. At each charge DFT relaxed starting structures about the site. Where a first round of those gave a form of the wanted sort, with an even number of electrons, a learned potential proposed more. The lowest form of that sort was taken, which needn't be the lowest in the cell. Where hops were searched, it then settled, step by step, into any lower minimum that it reaches with its charge kept, either over less than 0.2 eV or, if that minimum is no hop away, by a way no higher than its lowest hop. The film wasn't annealed about it. Only the ion F⁻ was searched, between the film's atoms or in the place of an O that it pushes out. The first starts lay within about 3.5 Å of the chosen O, and were followed wherever they relaxed to. A formation energy has the Fermi level at the same method's conduction edge, counts F from ½F₂ at rest, and has Kumagai and Oba's correction for a charge's images. The edges are from a 2×2×2 mesh through Γ. Electrons that spread over more than a quarter of the atoms are the band's, and give no value. Atoms' charges and spins, lengths and harmonic wavenumbers are r²SCAN's, the last with all but the defect's own atoms held. A free energy adds the ideal gases, those atoms' modes and an O₂'s spin states, less the chosen O's three modes for each O of the film that those atoms include or replace, and no other change in the film's vibrations or edges. To see whether the glass itself had relaxed, each of r²SCAN's forms was undone and relaxed, which can miss a gain. A form one hop away wasn't, and may include one. It's the end of a hop that was recorded, and others may end lower. In, Ga and Zn count as bonded to O, F or N within 2.65, 2.35 and 2.5 Å, and to Cl within 0.35 more. Two anions are bonded within 2.1 Å, or 2.3 with Cl. A metal's count of O leaves out an added O₂. Its bond to O is broken or made if it passes that length by 0.15 Å on both sides. Coordinates are in Å from the middle of the defect's anions, or from the O that has most of a lone hole, as are a form's distances to the chosen site and to other forms. The film's change leaves out any atom that is added or taken out, with its bonds.", "film's_making": "The film is modelled by 7 cubic, periodic and stoichiometric cells of 150 atoms, with no surface and no hydrogen of their own. A learned potential cooled each from a melt, at 30 K/ps from 1,900 to 700 K, at no pressure. Most compositions were cooled more slowly, but those like this one then tend to crystallise. 1 more of this film's cells was dropped for beginning to crystallise. r²SCAN relaxed the cells to zero pressure, though a cube keeps a shear stress of about 1 GPa, and aged them: it put a vacancy (neutral, and +2) or a proton at each O, or a hydride beside each metal atom, relaxed, undid that and relaxed again, and kept any form that was over 0.04 eV lower with no O–O or metal–metal bond. A wider search can still find lower ones. A sputtered or ALD film isn't made so, and its structure may differ.", "known_errors": "At 30 sites of ten such defects in three compositions, r²SCAN's search was repeated with up to twice the starts and other random shakes. Of their 55 forms, 51 kept their energy within 0.05 eV. The other four differed by 0.3 to 0.5 eV (20 to 35% of r²SCAN's mean gap), two each way, so a search can miss a lower form. In cells four times as large, relaxed again in r²SCAN at the lower cutoff and with no new search, 55 formation energies moved by 0.13 eV, and 39 levels by 0.12 (root mean squares; both about 9% of that gap). Those of charged added O, of two holes and of two trapped electrons moved by up to 0.5. At the same structures, 16 r²SCAN levels differed in VASP by 0.04 eV, and 47 formation energies by 0.08 (root mean squares; 3 and 6% of that gap).", "lab_check": "No energy or level of this defect in an amorphous film was compared with a measurement, so those and their trends with composition are unchecked. In crystals, the enthalpies of making ZnF₂ and GaF₃ from their metals' oxides and F₂, with O₂ given off, were compared with measured ones, at 298 K and with r²SCAN's harmonic modes. HSE06's were 2.5% off (0.05 eV for each F; a root mean square), within our bar of 0.2 eV, r²SCAN's and DD-PBE0's 3%, and HISS's 6%. HSE06's gap of amorphous InGaZnO₄ is 21% under measured ones, and DD-PBE0's and HISS's are 8 to 9% over.", "cell": {"atoms": "Ga12 Zn60 O78", "side_Å": 12.41, "film's_density_g/cm³": 5.27}, "site": "cell 3, site 119, an O that was chosen at random, apart from its cell's others", "cell's_gap_eV": {"r²SCAN": 1.32, "HSE06": 2.51, "DD-PBE0": 3.58, "HISS": 3.39, "HSE06, relaxed": 2.53}, "calculated_static_permittivity_in_the_correction": 11.1, "charges": [{"charge": "−1", "starting_structures": "45", "it_is": "a fluoride ion", "its_anions": [{"atom": "F", "its_metals_(and_how_many_O_each_has)": "Zn at 2.03 Å (3 O), Zn at 2.05 Å (4 O)", "Bader_charge_e": -0.8}], "from_the_chosen_site_Å": 3.14, "film's_change": {"furthest_move": "Zn by 0.53 Å", "move_over_0.5_Å": "1 Zn"}, "atoms_within_3.5_Å_xyz": "F 0.00 0.00 0.00; Zn 0.62 1.80 0.72; Zn -0.79 -1.86 0.34; O 0.99 -2.60 -0.14; O -0.83 2.73 -0.58; O 0.07 1.33 2.59; Ga 0.58 -0.42 2.88; O -0.90 -1.52 2.39; Ga -1.15 1.81 -2.19; O -2.71 0.68 1.26; O 0.47 1.31 -2.79; O -2.41 0.49 -2.03; O 2.21 -0.79 2.19; O -2.56 -1.88 -0.53; O 2.60 1.81 0.67; Zn 0.97 -2.37 -2.08; Zn 2.62 -1.94 0.74; Zn -3.32 0.00 -0.41; Zn -2.36 2.43 0.58", "its_own_atoms'_wavenumbers_cm⁻¹": [352, 190, 164], "formation_energy_eV": {"r²SCAN": -3.2, "HSE06": -3.23, "DD-PBE0": -3.72, "HISS": -3.81, "HSE06, relaxed": -3.23}, "of_which_the_images'_correction_in_r²SCAN_eV": 0.13, "to_add_for_a_free_energy_eV": {"against": "1 bar of F₂", "100 °C": 0.3, "250 °C": 0.42}}], "note_on_the_runs": "A run of rough relaxations has up to four, with the time of all and the steps of the longest.", "run_times": ["rough r²SCAN relaxations of a search, in our DFT code, 14 runs (150 to 151 atoms): 62 to 1,865 s each on 4 vCPUs (AMD EPYC, Intel Xeon).", "relaxations with a learned potential, and not DFT (151 atoms): 6 s on one shared H100.", "r²SCAN relaxation and single point, in our DFT code, 2 runs (150 to 151 atoms): 212 to 282 s each on 8 vCPUs (Intel Xeon).", "single points in HSE06, DD-PBE0, HISS, with the search for lower states, in our DFT code, 2 runs (150 to 151 atoms): 47 to 57 s each on one H100.", "HSE06 relaxation and single point, in our DFT code, 2 runs (150 to 151 atoms): 20 to 21 s each on one H100.", "r²SCAN force constants by finite differences, in our DFT code, 2 runs (150 to 151 atoms): 185 to 708 s each on 8 vCPUs (Intel Xeon).", "the molecule F₂ in each method, with its modes, in our DFT code (2 atoms): 238 s on 8 vCPUs (AMD EPYC 9755).", "single points in r²SCAN, HSE06, DD-PBE0, HISS, with the search for lower states, in our DFT code (150 atoms): 154 s on one H100.", "single points in HSE06, with the search for lower states, in our DFT code (150 atoms): 33 s on one H100."]}